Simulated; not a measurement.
{"formula": "Ta3SeI7", "space_group": "P6_3mc", "property": "orbital make-up of the electronic states", "method": {"name": "r²SCAN+rVV10, with Löwdin's projections of the states", "program": "our DFT code", "known_error": "In our tests on 61 crystals, our DFT code and VASP agreed within 0.05 eV on a centre and 1 point on a share nine times in ten, but another choice of orbitals often changes a share by 10 to 60% of itself, and typically moves a centre by 0.1 eV, or by 0.3 for an early metal's d and 0.7 for a metal's p."}, "notes": ["Our DFT code projects the states on free atoms' orbitals, made orthogonal by Löwdin's method, and our own script averages over energy, so counts and shares are approximate.", "A shell's centre is the mean energy of the middle 80% of its filled states, over all its element's atoms, and its marks are the means around their 10% and 90% points. Its count includes its share of the bonds, so a formally empty shell has one too.", "Energies are from the valence-band top, and states are counted down to −17 eV. A shell may have gaps between its marks, so its centre is a mean and needn't be a level. Weight in a distant band can pull a mark far out, and the centre too.", "The shares of the highest filled and the lowest empty state are means over any states that are degenerate with them. Those within 0.3 eV can differ, since a flatter band nearby can outweigh that state.", "The rest of the states lies in shells that aren't named, such as most elements' outer s, or in no orbital, as between the atoms. Most metals' empty p shells aren't projected on, so their neighbours' counts and shares take in part of that weight.", "These states are calculated without spin–orbit coupling, which would split I 5p, Se 4p and Ta 5d."], "caution": "The crystal's structure or ground state is in some doubt; see the notes after the results.", "structure": {"cell": {"a": 7.578, "c": 13.689}, "sites": [["Ta", "6c", 0.1292, 0.8708, 0], ["Se", "2a", 0, 0, 0.1374], ["I", "2b", "1/3", "2/3", 0.8946], ["I", "6c", 0.169, 0.831, 0.3646], ["I", "6c", 0.4975, 0.5025, 0.613]], "relaxed_in": "r²SCAN+rVV10", "starting_structure": "a calculated one from the Materials Project"}, "values": {"filled_shells": {"Ta 5d": {"electrons_per_atom": 4.0, "centre_eV": -2.25, "lower_mark_eV": null, "upper_mark_eV": -0.1}, "Se 4p": {"electrons_per_atom": 4.3, "centre_eV": -3.14, "lower_mark_eV": -5.0, "upper_mark_eV": -1.3}, "I 5p": {"electrons_per_atom": 5.1, "centre_eV": -3.13, "lower_mark_eV": -5.1, "upper_mark_eV": -1.3}}, "shares_within_0.3_eV_of_the_valence_band_top_percent": {"Ta 5d": 80, "I 5p": 13, "Se 4p": 4, "the rest": 3}, "shares_within_0.3_eV_of_the_conduction_band_bottom_percent": {"Ta 5d": 70, "I 5p": 25, "Se 4p": 1, "the rest": 5}, "shares_of_the_highest_filled_state_percent": {"Ta 5d": 77, "I 5p": 15, "Se 4p": 4, "the rest": 4}, "shares_of_the_lowest_empty_state_percent": {"Ta 5d": 72, "I 5p": 20, "Se 4p": 1, "the rest": 7}}, "ground_state": {"method": "r²SCAN+rVV10", "program": "our DFT code", "energy_above_hull_meV_per_atom": 0, "magnetic_order": "none"}, "notes_on_the_results": {"notes": ["Part of Ta 5d lies far down, among the s bands, which pull its lower mark down to −7.0 eV, so that isn't given as a value.", "The remaining notes are on the crystal's structure and ground state.", "At its size, the gap in r²SCAN+rVV10 is typically 20 to 40% too narrow, by our tests, and can be under half the real one."]}, "run_times": {"this_property": ["Our DFT code, r²SCAN+rVV10 single point with density of states (22 atoms, 75 k-points, 324-point k-mesh for the density of states): 1.8 min on 16 vCPUs (AMD EPYC)."]}}